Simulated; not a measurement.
{"title": "Si₂H₅* → SiH* + SiH₄(g), at the two atoms of one dimer (Ge–Si₂H₅ and Ge–H) on otherwise H-covered Si(001)-2×1", "sort": "elimination from an adsorbed fragment", "process": "epitaxy on Si from the vapour, or its doping, pretreatment or contamination", "equation": "Si₂H₅* → SiH* + SiH₄(g)", "surface": "H-covered Si(001)-2×1: rows of dimers, eight to a cell. Each dangling bond bears H, except at the reacting site. The site is the two atoms of one dimer (Ge and Ge), of which the first bears Si₂H₅ and the second H. In the equation, * marks a group on the surface.", "series": [{"series": "elimination from an adsorbed fragment, as the reaction changes (crystal: Si; face: (001)-2×1; cover of the other sites: H; site: the two atoms of one dimer; site's atoms: Ge and Ge)", "what_changes": "the reaction", "here": "Si₂H₅* → SiH* + SiH₄(g), at the two atoms of one dimer (Ge–Si₂H₅ and Ge–H)"}, {"series": "elimination from an adsorbed fragment, as the site's atoms change (reaction: Si₂H₅* → SiH* + SiH₄(g); crystal: Si; face: (001)-2×1; cover of the other sites: H; site: the two atoms of one dimer)", "what_changes": "the site's atoms", "here": "at the two atoms of one dimer (Ge–Si₂H₅ and Ge–H)"}, {"series": "elimination from an adsorbed fragment, as the face changes (reaction: Si₂H₅* → SiH* + SiH₄(g); crystal: Si; cover of the other sites: H; site's atoms: Ge and Ge)", "what_changes": "the face", "here": "(001)-2×1, at the two atoms of one dimer (Ge–Si₂H₅ and Ge–H)"}], "method": {"slab": "The slab has 7 atomic layers, and was built at the bulk's r²SCAN+rVV10 lattice constants. Its lowest two layers are held, as is the underside's ending of H. The top's reconstruction and cover were chosen, and weren't tested against others. For this record DFT relaxed all but the 64 held atoms of the slab's 166 (Ge₂Si₁₁₂H₅₂), in a periodic cell of 15.37 by 15.37 Å at 90° (2.36 nm²) that is 27.5 Å high.", "dft": "Plane-wave PAW DFT in our DFT code, with a cutoff of 510 eV (around which the plane waves fade out), the single k-point (0.25, 0.25), Gaussian smearing of 0.02 eV and a dipole correction. Each gas is one molecule in a box, at the same cutoff. Structures were converged on r²SCAN+rVV10's own forces, to 0.03 eV/Å unless a doubt says otherwise, by our optimiser, in which a learned potential only chooses the next point. Each energy is then a single point with a search for lower electronic states, magnetic ones included. The values in HSE06-D3(BJ), rev-vdW-DF2, RPBE and ωB97M-V are such single points on r²SCAN+rVV10's structures, and not those methods' own minima or saddles. RPBE has no dispersion term, so can put a state that dispersion binds, as it does a large adsorbed molecule, far too high.", "search": "Paths were searched with the potential PET-MAD (PET-MAD-S 1.6, learned from r²SCAN without spin), with D3(BJ) added. From 1 choice of reacting atoms it relaxed 112 poses with the bonds half made, tried to climb from 17 of them to saddles, and drove the bonds from 10 other starts, and found 23 paths, repeats included. 3 of the lowest paths were then tried in DFT. The record gives one that runs downhill from the gas if there is one, and otherwise the lowest, preferring those without side reactions. Each saddle has a negative curvature in DFT, and was followed down on both sides. A lower path, or another reaction altogether, may exist.", "clusters": "A value “on a cluster” is the slab's in ωB97M-V, plus the named method's less ωB97M-V's on H16GeSi6, which is cut from each structure around the reacting atoms, with H on its 10 cut bonds. A gas is its own cluster. Those runs are our DFT code's, all-electron and scalar-relativistic, with the functionals in x2c-TZVPPall with added diffuse functions, and with no counterpoise correction. CCSD(T) is on restricted Hartree–Fock orbitals, with a frozen core and frozen natural orbitals, in x2c-TZVPPall, and MP2 adds the step to x2c-QZVPPall with diffuse functions, without extrapolating. Whatever the cluster leaves out, such as most of a molecule's binding by dispersion, stays the hybrid's. As a test of the cut, the change from r²SCAN+rVV10 to ωB97M-V in the barrier differs by 0.05 eV between cluster and slab, or 2% of that value.", "zero_point_terms": "They are harmonic, from the vibrations of 8 atoms at and around the reacting bonds, with all the others held. Each is for r²SCAN+rVV10's own states, and needn't suit a method whose value is between others. ", "warnings": "The optimiser's points go through the program's interface for dynamics, which can warn of a trajectory's energy whenever the search jumps to an unrelated structure. A real change of electronic state at a given structure shows against its single point, and is then listed as a doubt."}, "known_errors": ["This sort of step hasn't been checked against measurements. Where 17 of our saddles' energies from the gas were set against experiments, mostly for small molecules on silicon and metals, r²SCAN+rVV10 was off by 0.38 eV on average (70% of their mean size), and too low in 16. On the same structures the error was 0.30 eV (55%) in rev-vdW-DF2, 0.28 eV (51%) in RPBE.", "In 94 random steps of this kind, a second search with two to four times the tries found a path more than 0.1 eV lower, or one with no barrier, in 6, where barriers averaged 1.0 eV. Six slower ones hadn't ended, and neither search can find a mechanism that wasn't among its routes.", "On our structures, mostly of non-metals, VASP's single points repeated 133 of r²SCAN+rVV10's barriers to 0.008 eV on average (1% of their mean size), and 159 reaction energies to 0.012 eV (1%). A finer k-mesh moved such values by under 0.01 eV on average (under 1%), and by 0.17 eV at most.", "Energies are electronic ones, extrapolated to no smearing, with no zero-point, thermal or entropy terms and no spin–orbit coupling. They hold for this slab and coverage, and the slab's size wasn't varied for this case."], "reacting_bonds": {"site_and_mechanism": "the group's SiH₃ leaves with one of its own H atoms", "bonds_to_form": ["Si161–H165"], "bonds_to_break": ["Si160–Si161", "Si160–H165"]}, "outcome": "Two saddles were found on the path. The path's largest rise is from the path's start to the products apart.", "values": [{"quantity": "barrier", "definition": "The energy of saddle 2 less that of the path's start. It's the path's largest rise from a minimum to a later saddle. In RPBE, another of the path's saddles or minima gives a larger value, which is the one given.", "eV": {"r²SCAN+rVV10": 1.92, "CCSD(T) on a cluster": 1.98, "HSE06-D3(BJ)": 1.89, "rev-vdW-DF2": 1.71, "RPBE": 1.8, "ωB97M-V": 1.88}, "agreement": "The slab's 4 methods with dispersion span 0.21 eV, or 11% of r²SCAN+rVV10's value.", "zero_point_term_to_add_eV": {"r²SCAN+rVV10": -0.05}}, {"quantity": "reverse barrier, out of an earlier well", "definition": "The energy of saddle 1 less that of intermediate 1. It's the largest such rise on the way back from the path's end. Intermediate 1 comes before the step's own change is complete, and from the path's end back to it the largest rise is only 0.00 eV in r²SCAN+rVV10.", "eV": {"r²SCAN+rVV10": 0.11, "CCSD(T) on a cluster": 0.06, "HSE06-D3(BJ)": 0.11, "rev-vdW-DF2": 0.09, "RPBE": 0.04, "ωB97M-V": 0.07}, "agreement": "The slab's 4 methods with dispersion span 0.04 eV, or 36% of r²SCAN+rVV10's value.", "zero_point_term_to_add_eV": {"r²SCAN+rVV10": -0.01}}, {"quantity": "largest rise", "definition": "Each method's own largest rise from one state to a later one, between the reactants and the products, among the states that it calculated. In r²SCAN+rVV10 it's from the path's start to the products apart.", "eV": {"r²SCAN+rVV10": 2.04, "CCSD(T) on a cluster": 2.11, "HSE06-D3(BJ)": 2.1, "rev-vdW-DF2": 1.84, "RPBE": 1.8, "ωB97M-V": 2.05}, "agreement": "The slab's 4 methods with dispersion span 0.26 eV, or 13% of r²SCAN+rVV10's value.", "zero_point_term_to_add_eV": {"r²SCAN+rVV10": -0.07}}, {"quantity": "reaction energy", "definition": "The energy of the products apart less that of the surface before the step. It's negative where the step releases energy. The surface after was relaxed from this path's end, and may not be in its lowest form.", "eV": {"r²SCAN+rVV10": 2.02, "CCSD(T) on a cluster": 2.05, "HSE06-D3(BJ)": 2.04, "rev-vdW-DF2": 1.81, "RPBE": 1.71, "ωB97M-V": 1.99}, "agreement": "The slab's 4 methods with dispersion agree on the sign, and span 0.23 eV, or 11% of r²SCAN+rVV10's value. RPBE, without dispersion, has the same sign as r²SCAN+rVV10.", "zero_point_term_to_add_eV": {"r²SCAN+rVV10": -0.06}}, {"quantity": "reaction energy before anything leaves", "definition": "The energy of the path's end less that of the surface before the step.", "eV": {"r²SCAN+rVV10": 1.9, "CCSD(T) on a cluster": 1.91, "HSE06-D3(BJ)": 1.84, "rev-vdW-DF2": 1.68, "RPBE": 1.78, "ωB97M-V": 1.83}, "agreement": "The slab's 4 methods with dispersion agree on the sign, and span 0.22 eV, or 12% of r²SCAN+rVV10's value. RPBE, without dispersion, has the same sign as r²SCAN+rVV10.", "zero_point_term_to_add_eV": {"r²SCAN+rVV10": -0.05}}, {"quantity": "desorption energy of what leaves", "definition": "The energy of the products apart less that of the path's end. It includes the surface's relaxation afterwards, and no barrier to it was searched for.", "eV": {"r²SCAN+rVV10": 0.13, "CCSD(T) on a cluster": 0.14, "HSE06-D3(BJ)": 0.2, "rev-vdW-DF2": 0.13, "RPBE": -0.07, "ωB97M-V": 0.16}, "agreement": "The slab's 4 methods with dispersion agree on the sign, and span 0.07 eV, or 54% of r²SCAN+rVV10's value. RPBE, without dispersion, has the opposite sign to r²SCAN+rVV10.", "zero_point_term_to_add_eV": {"r²SCAN+rVV10": -0.02}}], "rate_constants": {"about": "log₁₀ of rates in s⁻¹ over one saddle at one site, by harmonic transition-state theory. Each takes its method's energies, and r²SCAN+rVV10's quantum vibrations of the atoms that the zero-point terms cover, with those under 50 cm⁻¹ raised to that. The spread is that of the methods with dispersion. It isn't the whole error, since tunnelling, other paths, anharmonic motion and the other atoms' entropy are left out. None is given where a barrier is too low for the theory, or from a molecule that the method binds by under 3kT. They haven't been checked against measurements, and aren't rates of growth or etching.", "tables": [{"of": "From the path's start over saddle 2. In RPBE another saddle or minimum gives a larger rise, so there the step is probably slower. The products lie above this saddle, so the whole step can be far slower. ", "rates": [{"celsius": 400, "log10_per_second": {"r²SCAN+rVV10": -0.4, "CCSD(T) on a cluster": -0.8, "HSE06-D3(BJ)": -0.2, "rev-vdW-DF2": 1.2, "RPBE": 1.5, "ωB97M-V": -0.1}, "spread_in_decades": 2.0}, {"celsius": 600, "log10_per_second": {"r²SCAN+rVV10": 2.9, "CCSD(T) on a cluster": 2.5, "HSE06-D3(BJ)": 3.0, "rev-vdW-DF2": 4.1, "RPBE": 4.3, "ωB97M-V": 3.1}, "spread_in_decades": 1.6}, {"celsius": 800, "log10_per_second": {"r²SCAN+rVV10": 4.9, "CCSD(T) on a cluster": 4.6, "HSE06-D3(BJ)": 5.0, "rev-vdW-DF2": 5.9, "RPBE": 6.1, "ωB97M-V": 5.1}, "spread_in_decades": 1.3}, {"celsius": 1000, "log10_per_second": {"r²SCAN+rVV10": 6.3, "CCSD(T) on a cluster": 6.1, "HSE06-D3(BJ)": 6.4, "rev-vdW-DF2": 7.1, "RPBE": 7.3, "ωB97M-V": 6.5}, "spread_in_decades": 1.0}]}, {"of": "Backwards from intermediate 1 over saddle 1.", "rates": [{"celsius": 400, "log10_per_second": {"r²SCAN+rVV10": 11.9, "CCSD(T) on a cluster": null, "HSE06-D3(BJ)": 12.0, "rev-vdW-DF2": 12.2, "RPBE": null, "ωB97M-V": null}}, {"celsius": 600, "log10_per_second": {"r²SCAN+rVV10": 12.1, "CCSD(T) on a cluster": null, "HSE06-D3(BJ)": 12.2, "rev-vdW-DF2": null, "RPBE": null, "ωB97M-V": null}}, {"celsius": 800, "log10_per_second": {"r²SCAN+rVV10": null, "CCSD(T) on a cluster": null, "HSE06-D3(BJ)": 12.3, "rev-vdW-DF2": null, "RPBE": null, "ωB97M-V": null}}]}]}, "states": {"about": "All of these are r²SCAN+rVV10's, unless a key names another method. An atom's number is its place in the cell, and a bonded neighbour is any atom within about 1.3 times the sum of the covalent radii, which at a saddle can be a mere contact. Energies count from the surface before the step, with any arriving gas far away. An imaginary wavenumber is from DFT's curvature along a direction that the optimiser's model gave, so its size is a lower limit. Stiff vibrations are the harmonic ones above 1300 cm⁻¹, of the atoms around the reacting bonds alone. Bader's charges are left out where their basins were doubtful, and on a slab with covalent bonds between like atoms, where their signs can mislead. Löwdin's are on another scale, and are too positive by the electrons that their orbitals miss, as their mean shows. A slab's gap and edges are those of the whole thin slab at its k-points, surface states and underside included, so they aren't the material's own. Those points omit Γ, so they can overstate even the slab's gap, and serve only to compare states. Where a molecule has no bound empty level, its LUMO is a state of its box. The dipole is the whole cell's, and is positive where its positive end is on top.", "in_order": [{"state": "the surface before the step", "is": "a minimum", "energy_eV": 0.0, "lengths_Å": {"Si161–H165": 3.18, "Si160–Si161": 2.33, "Si160–H165": 1.49}, "stiff_vibrations_per_cm": [2180, 2190, 2205, 2214, 2217], "bonded_neighbours_Å": {"Si160": "H165 1.49, H166 1.49, Si161 2.33, Ge11 2.38", "Si161": "H164 1.49, H163 1.49, H162 1.49, Si160 2.33", "H165": "Si160 1.49"}, "loewdin_charges_e": {"Si160": 0.28, "Si161": 0.4, "H165": -0.06, "mean of all atoms": 0.04}, "gap_eV": {"r²SCAN+rVV10": 1.99, "HSE06-D3(BJ)": 2.44}, "band_edges_from_the_vacuum_eV": {"r²SCAN+rVV10": {"highest_filled": -5.35, "lowest_empty": -3.36}, "HSE06-D3(BJ)": {"highest_filled": -5.6, "lowest_empty": -3.16}}, "dipole_e_Å": 0.24}, {"state": "the path's start", "is": "a minimum", "energy_eV": -0.02, "lengths_Å": {"Si161–H165": 3.2, "Si160–Si161": 2.34, "Si160–H165": 1.49}, "stiff_vibrations_per_cm": [2173, 2193, 2202, 2212, 2221], "bonded_neighbours_Å": {"Si160": "H165 1.49, H166 1.49, Si161 2.34, Ge11 2.39", "Si161": "H164 1.48, H162 1.49, H163 1.49, Si160 2.34", "H165": "Si160 1.49"}, "loewdin_charges_e": {"Si160": 0.28, "Si161": 0.39, "H165": -0.05, "mean of all atoms": 0.04}, "gap_eV": {"r²SCAN+rVV10": 1.99, "HSE06-D3(BJ)": 2.44}, "dipole_e_Å": 0.24}, {"state": "saddle 1", "is": "a saddle", "energy_eV": 1.84, "lengths_Å": {"Si161–H165": 1.55, "Si160–Si161": 2.87, "Si160–H165": 1.73}, "angles_deg": {"Si160–Si161–H165": 31, "Si160–H165–Si161": 121}, "imaginary_wavenumber_per_cm": 194, "stiff_vibrations_per_cm": [1862, 2016, 2245, 2270, 2288], "bonded_neighbours_Å": {"Si160": "H166 1.52, H165 1.73, Ge11 2.43, Si161 2.87", "Si161": "H162 1.47, H163 1.48, H164 1.48, H165 1.55, Si160 2.87", "H165": "Si161 1.55, Si160 1.73"}, "loewdin_charges_e": {"Si160": 0.07, "Si161": 0.68, "H165": -0.05, "mean of all atoms": 0.04}, "gap_eV": {"r²SCAN+rVV10": 1.98, "HSE06-D3(BJ)": 2.43}, "dipole_e_Å": 0.55}, {"state": "intermediate 1", "is": "a minimum", "energy_eV": 1.73, "lengths_Å": {"Si161–H165": 1.63, "Si160–Si161": 2.78, "Si160–H165": 1.65}, "stiff_vibrations_per_cm": [1317, 1639, 2038, 2230, 2255, 2277], "bonded_neighbours_Å": {"Si160": "H166 1.52, H165 1.65, Ge11 2.42, Si161 2.78", "Si161": "H162 1.47, H164 1.48, H163 1.48, H165 1.63, Si160 2.78", "H165": "Si161 1.63, Si160 1.65"}, "loewdin_charges_e": {"Si160": 0.1, "Si161": 0.67, "H165": -0.05, "mean of all atoms": 0.04}, "gap_eV": {"r²SCAN+rVV10": 1.98, "HSE06-D3(BJ)": 2.43}, "dipole_e_Å": 0.46}, {"state": "saddle 2", "is": "a saddle", "energy_eV": 1.9, "lengths_Å": {"Si161–H165": 1.51, "Si160–Si161": 3.39, "Si160–H165": 2.12}, "angles_deg": {"Si160–Si161–H165": 25, "Si160–H165–Si161": 137}, "imaginary_wavenumber_per_cm": 34, "stiff_vibrations_per_cm": [1972, 2036, 2233, 2247, 2252], "bonded_neighbours_Å": {"Si160": "H166 1.52, Ge11 2.33, Si27 2.73", "Si161": "H164 1.48, H163 1.48, H162 1.48, H165 1.51", "H165": "Si161 1.51"}, "loewdin_charges_e": {"Si160": 0.09, "Si161": 0.61, "H165": -0.1, "mean of all atoms": 0.04}, "gap_eV": {"r²SCAN+rVV10": 1.86, "HSE06-D3(BJ)": 2.32}, "dipole_e_Å": 0.39, "other_bonds_since_the_reactants": "Si27–Si160 formed"}, {"state": "the path's end", "is": "a minimum", "energy_eV": 1.9, "lengths_Å": {"Si161–H165": 1.5, "Si160–Si161": 3.61, "Si160–H165": 2.4}, "stiff_vibrations_per_cm": [2033, 2096, 2236, 2245, 2248], "bonded_neighbours_Å": {"Si160": "H166 1.52, Ge11 2.32, Si27 2.62", "Si161": "H164 1.48, H162 1.48, H163 1.48, H165 1.50", "H165": "Si161 1.50"}, "loewdin_charges_e": {"Si160": 0.08, "Si161": 0.58, "H165": -0.1, "mean of all atoms": 0.04}, "gap_eV": {"r²SCAN+rVV10": 1.81, "HSE06-D3(BJ)": 2.27}, "dipole_e_Å": 0.28, "other_bonds_since_the_reactants": "Si27–Si160 formed"}, {"state": "the surface after the step", "is": "a minimum", "stiff_vibrations_per_cm": [2031], "bonded_neighbours_Å": {"Si160": "H166 1.52, Ge11 2.32, Si27 2.54"}, "loewdin_charges_e": {"Si160": 0.07, "mean of all atoms": 0.04}, "gap_eV": {"r²SCAN+rVV10": 1.78, "HSE06-D3(BJ)": 2.24}, "band_edges_from_the_vacuum_eV": {"r²SCAN+rVV10": {"highest_filled": -5.38, "lowest_empty": -3.6}, "HSE06-D3(BJ)": {"highest_filled": -5.62, "lowest_empty": -3.38}}, "dipole_e_Å": 0.16, "other_bonds_since_the_reactants": "Si27–Si160 formed"}, {"state": "the leaving gas", "is": "a molecule of SiH₄", "lengths_Å": {"Si161–H165": 1.48}, "stiff_vibrations_per_cm": [2237, 2243, 2243, 2244], "bonded_neighbours_Å": {"Si161": "H163 1.48, H165 1.48, H162 1.48, H164 1.48", "H165": "Si161 1.48"}, "loewdin_charges_e": {"Si161": 0.56, "H165": -0.08, "mean of all atoms": 0.05}, "homo_lumo_gap_eV": {"r²SCAN+rVV10": 8.81, "HSE06-D3(BJ)": 9.02}}]}, "structures": {"about": "Positions in Å of the reacting groups and the atoms that hold them, with the vacuum along +z. The slab is periodic in its plane, so two bonded atoms may be printed a cell apart. The minima and saddles are r²SCAN+rVV10's.", "the path's start": "Ge11 8.35 7.70 15.06; Si27 7.80 9.63 13.74; Si160 7.29 7.96 17.18; Si161 6.13 6.03 17.83; H162 5.02 6.36 18.76; H163 5.56 5.40 16.61; H164 7.04 5.06 18.48; H165 8.29 8.37 18.21; H166 6.32 9.08 17.03", "saddle 1": "Ge11 8.34 7.69 15.09; Si27 7.79 9.62 13.76; Si160 7.21 7.92 17.23; Si161 8.33 5.80 18.79; H162 8.13 6.75 19.90; H163 7.48 4.60 18.94; H164 9.75 5.46 18.58; H165 7.89 6.34 17.40; H166 8.47 8.48 17.88", "saddle 2": "Ge11 8.42 7.56 15.12; Si27 7.74 9.62 13.85; Si160 6.95 8.88 16.35; Si161 7.58 7.17 19.20; H162 7.66 8.08 20.36; H163 6.95 5.89 19.59; H164 8.92 6.93 18.62; H165 6.69 7.80 18.16; H166 8.09 9.53 17.11", "the path's end": "Ge11 8.43 7.54 15.13; Si27 7.73 9.64 13.85; Si160 6.96 8.94 16.26; Si161 7.62 7.09 19.29; H162 7.78 7.95 20.49; H163 7.04 5.79 19.67; H164 8.94 6.89 18.63; H165 6.69 7.76 18.33; H166 8.10 9.57 17.03"}, "run_times": ["relaxations with the learned potential PET-MAD and D3(BJ) (166 atoms): 24 s on 8 vCPUs (AMD EPYC).", "search for the step's paths with the learned potential PET-MAD and D3(BJ) (166 atoms): 4,566 s on 16 vCPUs (AMD EPYC).", "r²SCAN+rVV10 relaxation in our DFT code, with the learned potential PET-MAD choosing the steps, 2 runs (161 to 166 atoms): 88 to 94 s each on 16 vCPUs (Intel Xeon).", "r²SCAN+rVV10 single point in our DFT code, with a search for lower electronic states, 8 runs (161 to 166 atoms): 115 to 378 s each on 16 vCPUs (AMD EPYC).", "r²SCAN+rVV10 search for saddles and their ends in our DFT code, with the learned potential PET-MAD choosing the steps (166 atoms): 3,135 s on 16 vCPUs (AMD EPYC).", "r²SCAN+rVV10 relaxation of a molecule in our DFT code, with the learned potential PET-MAD choosing the steps (5 atoms): 27 s on 8 vCPUs (AMD EPYC).", "r²SCAN+rVV10 single point of a molecule in our DFT code, with a search for lower electronic states (5 atoms): 26 s on 8 vCPUs (AMD EPYC).", "rev-vdW-DF2 single point of a molecule in our DFT code, with a search for lower electronic states (5 atoms): 16 s on 8 vCPUs (Intel Xeon).", "RPBE single point of a molecule in our DFT code, with a search for lower electronic states (5 atoms): 9 s on 8 vCPUs (Intel Xeon).", "HSE06-D3(BJ) single point of a molecule in our DFT code, with a search for lower electronic states (5 atoms): 17 s on 8 vCPUs (Intel Xeon).", "ωB97M-V single point of a molecule in our DFT code, with a search for lower electronic states (5 atoms): 46 s on 8 vCPUs (Intel Xeon).", "rev-vdW-DF2 single point in our DFT code, with a search for lower electronic states, 2 runs (166 atoms): 100 to 122 s each on 16 vCPUs (AMD EPYC).", "RPBE single point in our DFT code, with a search for lower electronic states, 2 runs (166 atoms): 68 to 86 s each on 16 vCPUs (AMD EPYC).", "HSE06-D3(BJ) single point in our DFT code, with a search for lower electronic states, 2 runs (166 atoms): 22 to 25 s each on one H200.", "ωB97M-V single point in our DFT code, with a search for lower electronic states, 2 runs (166 atoms): 72 to 81 s each on one H200.", "rev-vdW-DF2 single points on 5 structures in our DFT code, with a search for lower electronic states (166 atoms): 555 s on 16 vCPUs (AMD EPYC).", "RPBE single points on 5 structures in our DFT code, with a search for lower electronic states (166 atoms): 360 s on 16 vCPUs (AMD EPYC).", "HSE06-D3(BJ) single points on 5 structures in our DFT code, with a search for lower electronic states (166 atoms): 127 s on one H200.", "ωB97M-V single points on 5 structures in our DFT code, with a search for lower electronic states (166 atoms): 342 s on one H200.", "r²SCAN+rVV10 force constants by finite differences in our DFT code, 7 runs (161 to 166 atoms): 284 to 1,009 s each on 16 vCPUs (AMD EPYC, Intel Xeon).", "r²SCAN+rVV10 force constants by finite differences in our DFT code (5 atoms): 81 s on 8 vCPUs (Intel Xeon).", "single points of a molecule or a capped cluster in HSE06-D3(BJ), ωB97M-V, r²SCAN+rVV10, in a triple-zeta basis, in our DFT code, 8 runs (5 to 23 atoms): 4 to 34 s each on 8 vCPUs (AMD EPYC, Intel Xeon).", "CCSD(T) of a molecule or a capped cluster in a triple-zeta basis, with MP2 in a quadruple-zeta one, in our DFT code, 7 runs (18 to 23 atoms): 69 to 217 s each on 16 vCPUs (AMD EPYC, Intel Xeon).", "CCSD(T) of a molecule or a capped cluster in a triple-zeta basis, with MP2 in a quadruple-zeta one, in our DFT code (5 atoms): 6 s on 8 vCPUs (Intel Xeon)."]}